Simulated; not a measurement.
{"formula": "Rb2KGdCl6", "space_group": "Fm-3m", "property": "refractive index and optical absorption", "method": {"name": "r²SCAN+rVV10 by independent particles, moved to HSE06's gap, without excitons, local fields, phonons or spin–orbit coupling", "program": "dft", "known_error": "We have no test on magnets, and in our tests on 54 other crystals with direct gaps over 1.2 eV, it missed the refractive index measured below the gap by 3% on average."}, "notes": ["In a magnet one shift for all transitions is crude, and those within an ion's own shell, which colour many such crystals, are missing. r²SCAN+rVV10 misplaces the f levels of Gd, so the transitions from or to them are unreliable.", "The onsets rest on HSE06's gap, which is too narrow in such halides, and leave out excitons, which lower a real edge and so take back part of that error. In our tests on five, that gap lay from 1.5 eV under the measured edge of absorption to 0.3 above it.", "The remaining notes are on the crystal's structure and ground state.", "The gap of a halide in r²SCAN+rVV10 is typically 25 to 35% too narrow, by our tests.", "r²SCAN+rVV10 can choose the wrong magnetic order, or give one to a crystal that really has none."], "caution": "The crystal's structure or ground state is in some doubt; see the notes after the results.", "structure": {"cell": {"a": 11.081}, "sites": [["Rb", "8c", 0.25, 0.25, 0.25], ["K", "4a", 0, 0, 0], ["Gd", "4b", 0.5, 0.5, 0.5], ["Cl", "24e", 0.2619, 0, 0]], "relaxed_in": "r²SCAN+rVV10", "starting_structure": "a calculated one from the Materials Project"}, "values": {"refractive_index_at_long_wavelengths": 1.57, "electronic_permittivity": 2.47, "refractive_index_at_589_nm": 1.59, "abbe_number": 49, "onset_of_direct_absorption_at_1_per_μm_eV": 6.21, "onset_above_band_gap_eV": 0.07, "onset_of_direct_absorption_at_10_per_μm_eV": 7.29, "direct_absorption_at_589_nm_per_μm": 0, "efficiency_of_an_ideal_solar_cell_0.5_μm_thick_by_direct_absorption_percent": 0.0}, "ground_state": {"method": "r²SCAN+rVV10", "program": "dft", "energy_above_hull_meV_per_atom": 72, "magnetic_order": "ferromagnetic", "kind_of_order_is_decided_in_this_method": false}, "notes_on_the_results": {"notes": ["Every transition is moved up by 1.51 eV, which makes the least direct gap 6.14 eV, as in HSE06. That is also its band gap.", "The transition across r²SCAN+rVV10's least direct gap, at Γ, is forbidden or nearly so: its Kane energy 2|p|²/m is under 0.01 eV. The first transition at that point whose mean Kane energy is 1 eV or more lies 0.89 eV higher.", "Up to 13 eV, the mean ε₂, smoothed by 0.1 eV, has 6 peaks, of which the lowest in energy and the most prominent are 0.34 at 6.4 eV, 2.4 at 7.7 eV, 4.0 at 10.0 eV and 3.3 at 11.0 eV.", "The remaining notes are on the crystal's structure and ground state.", "The magnetic order is undecided, since the lowest states are too close to rank with confidence. The spins lie 7.8 Å or more apart and hardly couple, so they would be paramagnetic at all but the lowest temperatures."]}, "run_times": {"this_property": ["HSE06 single point with band energies (10 atoms, 16 k-points, bands at 2 k-points, spin-polarised): 17 s on 16 vCPUs (Intel Xeon 6975P-C).", "r²SCAN+rVV10 single point with independent-particle optics (10 atoms, 128 k-points, 118 bands, k·p interpolation between the k-points, spin-polarised): 78 s on 4 vCPUs (Intel Xeon).", "r²SCAN+rVV10 single point with independent-particle optics (10 atoms, 128 k-points, 1 k-point for the optics, 44 empty bands, spin-polarised): 87 s on 4 vCPUs (Intel Xeon).", "Together these used 16 vCPU-minutes."]}}